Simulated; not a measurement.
{"formula": "Y2Si2O7", "space_group": "P2_1/m", "property": "point defect", "of": {"defect": "Cl on O's site", "site": ["O", "4f", 0.3305, 0.0805, 0.5934]}, "method": {"name": "r²SCAN supercell at one k-point, searched from several starting structures in PBEsol, corrected for its size, and set against HSE06's band edges", "program": "VASP 6.6.1, with our DFT code for the band edges and the permittivity, and pydefect 0.10.1 for the correction", "known_error": "Twenty donors' levels were 0.15 eV from measured ones on average, but the seven deeper than 0.1 eV were 0.4 off and the worst 1.4; formation energies were 0.5 eV off for Schottky and Frenkel pairs, nearly all in halides, and a like calculation of neutral oxygen vacancies was 0.8 eV off."}, "notes": ["A charge more negative than −1 would be unusual for this defect, and isn't counted. Its last electrons may be trapped on the host's atoms beside it. Whether a charge more negative than −1 is stable isn't known, since that turns on an energy that this method can't give.", "The remaining notes are on the crystal's structure and ground state.", "A real form can lie above another if it is made at high pressure or temperature. DFT can also misrank two forms, as r²SCAN puts rutile above anatase, and hcp Co above bcc.", "The gap in r²SCAN is typically 20 to 30% too narrow, by our tests."], "caution": "Some of these results are doubtful; see the notes after them.", "structure": {"cell": {"a": 5.039, "b": 8.074, "c": 7.342, "beta": 108.82}, "sites": [["Y", "4f", 0.2296, 0.0079, 0.2521], ["Si", "2e", 0.1532, 0.25, 0.5732], ["Si", "2e", 0.7131, 0.25, 0.1326], ["O", "2e", 0.4279, 0.25, 0.1856], ["O", "2e", 0.9288, 0.25, 0.6872], ["O", "2e", 0.9897, 0.25, 0.3354], ["O", "4f", 0.2173, 0.5847, 0.9663], ["O", "4f", 0.3305, 0.0805, 0.5934]], "relaxed_in": "r²SCAN", "starting_structure": "a calculated one from the Materials Project"}, "values": {"host_band_gap_eV": 7.07, "stable_charges": [1, -1], "further_charges_may_be_stable": true, "transition_levels": [{"charges": "+1/-1", "above_valence_band_eV": 5.4, "below_conduction_band_eV": 1.67}], "formation_energy_with_fermi_level_at_valence_band_top_eV": {"+1": -1.83, "0": 3.83, "-1": 8.97}, "formation_energy_with_fermi_level_in_mid_gap_eV": 1.71, "growth_for_these_energies": {"favours_the_defect": "most", "chemical_potentials_from_elements_at_0_K_eV": {"Cl": -2.71, "O": -4.53}, "in_equilibrium_with": ["elemental Si", "solid SiO₂ from the Materials Project", "solid Y₃Si₂O₈Cl from the Materials Project"]}, "capture_of_a_carrier": {"charge_before": -1, "captures": "hole", "zero_phonon_line_eV": 5.14, "relaxation_energy_eV": 2.0, "mean_phonon_energy_meV": 53, "huang_rhys_factor": null, "classical_barrier_to_nonradiative_capture_eV": 1.24, "emission_peak_if_radiative_eV": 3.14, "emission_width_at_300_K_eV": 0.87}}, "ground_state": {"method": "r²SCAN", "program": "our DFT code", "energy_above_hull_meV_per_atom": 6, "magnetic_order": "none"}, "notes_on_the_results": {"notes": ["Charges from +1 to −3 were calculated, in a supercell of 66 atoms whose images lie 9.5 Å apart. There, at one mean-value k-point, away from Γ, VASP relaxed 19 defect structures with PBEsol, and then, with r²SCAN, the best at each charge that the defect held. A relaxation stops, often at its first step in the second functional, once it is predicted to gain under 4 meV more in the first or 8 meV in the second, and that gain is counted. One that runs out of steps may have up to 50 meV left. The size correction (after Kumagai and Oba) uses a static permittivity of 8.8 to 10.1 by axis. Of three sites it is on the one that is lowest at a charge of +1, by 0.08 and 2.07 eV in PBEsol. Its other charges were started only there, and on another site its levels may differ. Of the five sites that O has, only three were calculated.", "Aligned by the mean electrostatic potential, HSE06's valence-band top lies 0.82 eV below r²SCAN's, and its conduction-band bottom 0.27 eV above r²SCAN's, whose gap is 5.98 eV with the supercell's settings. Unless it is said below, a deep level stays put while those edges move, so its depth changes by that edge's shift.", "The level (+1/−1) takes more than one electron at once (negative U), and there the charge 0 lies 0.26 eV higher.", "At a charge of +1, it has 1 Si at 2.10 Å and 2 Y at 2.66 to 2.87 Å, where O had 1 Si at 1.61 Å and 2 Y at 2.26 to 2.46 Å, and lies 0.4 Å off the site. At a charge of −1, it has 3 Si at 2.51 to 2.85 Å, 3 Y at 2.62 to 2.88 Å and 8 O at 2.63 to 2.94 Å, where O had 1 Si at 1.61 Å, 2 Y at 2.26 to 2.46 Å and 3 O at 2.51 to 2.83 Å, and lies 0.9 Å off the site, and one O atom has moved 0.8 Å away from the defect's site. At a charge of −3, it has 3 Y at 2.59 to 2.96 Å, 7 O at 2.74 to 3.01 Å and 2 Si at 2.88 to 2.95 Å, where O had 1 Si at 1.61 Å, 2 Y at 2.26 to 2.46 Å and 4 O at 2.51 to 2.83 Å, and lies 0.5 Å off the site, and 3 Si atoms have moved 0.9 to 1.0 Å off their sites.", "At a charge of −1 the defect can capture a hole from the valence-band top, which frees 5.14 eV. The atoms then move, by 9.1 amu^½ Å in mass-weighted distance, and give 2.00 eV to phonons, so the emission peaks at 3.14 eV. Of that relaxation, 0.42 eV is the correction for the cell's size, mostly for the ions' polarisation beyond it. The motion and its forces are only those within the cell. By the forces that set off that motion, the phonons' mean energy is 53 meV, and so the Huang–Rhys factor is 37. That makes the band 0.77 eV wide at half its height in the cold, and 0.87 eV at 300 K. The two states' parabolas cross 1.2 eV up, which is the classical barrier to capture without light. Any error in HSE06's gap passes into these energies. This capture is at the level (0/−1), 5.14 eV above the valence-band top and 1.93 eV below the conduction-band bottom. That isn't among the levels above, since the state at a charge of 0 misses being stable by 0.26 eV where it comes nearest. In that state, with one unpaired electron and 78% of the atoms' spin on one Si, one Y and two O, it has 2 Si at 2.42 to 3.08 Å, 3 Y at 2.60 to 3.12 Å and 4 O at 2.74 to 2.96 Å, where O had 1 Si at 1.61 Å, 2 Y at 2.26 to 2.46 Å and 3 O at 2.51 to 2.74 Å, and lies 0.4 Å off the site, and one Si atom has moved 0.8 Å away from the defect's site. Stiff modes rule the phonons' mean energy, and far softer ones the atoms' motion, so that Huang–Rhys factor can't be trusted. The hole is taken from its band's edge, though by this method it first traps itself in this crystal, by 1.05 eV, which would lower the zero-phonon line by as much. In our tests in GaN, this method's emission peaks were 0.15 to 0.9 eV too low.", "These numbers aren't settled, and are only for information. With the Fermi level at the valence-band top, the formation energy came out at 14.81 eV at a charge of −2 and 20.31 eV at −3. Counted from the valence-band top, the runs put the level (−1/−3) at 5.67 eV.", "Cl₂ and O₂ are taken as no richer than at 1000 K and 1 bar, and all else is at 0 K. With the Fermi level less than 1.83 eV above the valence-band top its energy is below zero, so it would form until it had pushed the Fermi level back.", "Only the nearest neighbours are listed, so longer bonds may be left out. HSE06 often makes so wide a gap too narrow, by a few tenths of an eV or, in the widest, by over 2 eV, so levels may lie further from one edge or both than is given, and one just inside the true gap may be missed. The edges' error also passes into the formation energies of charged states, and of those with a shallow or localised carrier.", "The remaining notes are on the crystal's structure and ground state.", "The crystal lies 6 meV per atom above another structure of this formula, a measured one (COD 2013549) in space group C2/m."]}, "run_times": {"this_property": ["Our DFT code, r²SCAN single point (22 atoms, 36 k-points): 6 s on 4 vCPUs (AMD EPYC 9R45).", "Our DFT code, HSE06 single point with band energies (22 atoms, 24 k-points, bands at 1 k-point): 43 s on 16 vCPUs (AMD EPYC).", "Our DFT code, r²SCAN single point with band energies (22 atoms, 72 k-points, bands at 4 k-points): 31 s on 4 vCPUs (Intel Xeon Platinum 8259CL).", "Our DFT code, r²SCAN DFPT Γ-point phonons, permittivity and Born charges with their ground state (22 atoms, 36 k-points, further k-points of its own for the field's response): 3.3 min on 4 vCPUs (Intel Xeon Platinum 8259CL).", "pydefect, finite-size charge corrections, 24 runs: 2 to 4 s each on 4 vCPUs (AMD EPYC), summing to 73 s.", "Its runs, timed or not, include those on the perfect crystal, and any on an element, but not those behind its hull of competing phases."]}}